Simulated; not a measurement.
{"formula": "Ba4Mn2O7", "space_group": "Cmce", "property": "magnetic ordering temperature, exchange couplings and magnons", "method": {"name": "r²SCAN+U (U = 1.7 eV on Mn) fit to collinear orders' energies, with a classical Monte Carlo", "program": "The DFT code and UppASD 6.0.2", "known_error": "On oxides and fluorides with a U it was mostly too low, and came within a quarter of the measured ordering temperature for 7 of 9 in our first test but only 1 of 11 in a second, where it gave 0.1 to 2 times the measured one, and it was far too high for a ferromagnetic iodide."}, "notes": ["The couplings are from the energies of collinear orders, with the relaxed crystal held. 18 runs were made, in cells of up to 52 atoms. The k-meshes have 12 to 24 points.", "The Curie–Weiss temperature is much rougher than an ordering temperature, and can have the wrong sign where couplings compete.", "A coupling's neighbours are the number of such pairs that an atom of its first site has, on average.", "With the same couplings, quantum spins S would have mean-field and Curie–Weiss temperatures (S + 1)/S times as large as these classical ones.", "With a U the couplings and magnons may still be too strong. Classical spins order too low, which can hide that in the temperature.", "The remaining notes are on the crystal's structure and ground state.", "In our tests on oxides, the gap in r²SCAN with a U missed measured ones by 0.5 eV on average, and was about as often too wide as too narrow.", "r²SCAN+U can choose the wrong magnetic order, or give one to a crystal that really has none."], "caution": "Some of these results are doubtful; see the notes after them.", "values": {"neel_temperature_K": 104, "mean_field_temperature_K": 325, "curie_weiss_temperature_K": 175, "model_keeps_the_order": true, "magnon_bandwidth_meV": 71, "fastest_magnon_speed_km_per_s": 7.9, "mean_spins_with_what_they_induce_μB": {"Mn": 4.0}, "chief_couplings": [{"pair": "Mn–Mn", "distance_Å": 3.96, "neighbours": 2, "spins": "parallel", "J_meV": 31.2}, {"pair": "Mn–Mn", "distance_Å": 3.99, "neighbours": 1, "spins": "opposed", "J_meV": -11.2}, {"pair": "Mn–Mn", "distance_Å": 4.16, "neighbours": 1, "spins": "opposed", "J_meV": -13.2}, {"pair": "Mn–Mn", "distance_Å": 5.71, "neighbours": 2, "spins": "parallel", "J_meV": 1.2}, {"pair": "Mn–Mn", "distance_Å": 7.95, "neighbours": 2, "spins": "opposed", "J_meV": 2.5}]}, "structure": {"cell": {"a": 13.134, "b": 5.714, "c": 11.303}, "sites": [["Ba", "16g", 0.1457, 0.2384, 0.1271], ["Mn", "8f", 0, 0.2398, 0.8714], ["O", "4a", 0, 0, 0], ["O", "8f", 0, 0.0011, 0.2672], ["O", "16g", 0.148, 0.2354, 0.384]], "relaxed_in": "r²SCAN+U (U = 1.7 eV on Mn)", "starting_structure": "a guess, made by putting other elements into another crystal's structure, and relaxing or resizing it with learned potentials"}, "ground_state": {"method": "r²SCAN+U", "program": "dft", "energy_above_hull_meV_per_atom": 0, "magnetic_order": "antiferromagnetic"}, "notes_on_the_results": {"notes": ["They are fitted to E = −Σ J e·e over pairs of unit vectors, so a positive J favours parallel spins. There are 9 couplings, out to 8.0 Å, which take in those of longer bonds. Of the couplings, 4 are too small to tell from none, and taken as none. The fit misses the energies by 0.47 meV per spin, where those energies span 87 meV per spin.", "All of one atom's couplings add up to: Mn +84.1 meV. In such a sum each counts as positive where it favours this order. In the model, parallel spins lie 19 meV per spin above this order, with the structure held.", "In the model this order is stable against every small turn, so no spiral, canting or other order lies lower.", "In one direction its order has next to no stiffness, since its layers or chains are hardly coupled or since couplings cancel, and a lone layer or chain of such spins never quite orders. So the Monte Carlo's figure is only an estimate: the temperature at which the order spreads across the finite sample that was simulated, or across one of its layers. Whether and where the real crystal orders would depend on its anisotropy and on quantum fluctuations, which are left out.", "The magnons are from linear spin-wave theory without anisotropy. The long waves' speed in the slowest direction couldn't be settled."]}, "run_times": {"this_property": ["r²SCAN+U single point, 3 runs (26 atoms, 24 k-points, spin-polarised): 32 to 61 s each on 4 vCPUs (AMD EPYC), summing to 2.4 min.", "r²SCAN+U single point, 15 runs (spin-polarised): from 17 s (26 atoms, 24 k-points) to 49 s (52 atoms, 12 k-points) on 16 vCPUs (AMD EPYC), summing to 7.3 min.", "UppASD, classical Heisenberg Monte Carlo temperature scan with the model's ground state and spin waves (4 spins and 16 couplings per cell, supercells of some thousands of spins): 29 s on 16 vCPUs (AMD EPYC).", "Together these used 2.2 vCPU-hours."]}}